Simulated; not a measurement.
{"formula": "Ti2Fe2RhPtAl2", "space_group": "P-4m2", "property": "relaxed structure and formation energy", "method": {"name": "r²SCAN", "program": "dft", "known_error": "On magnetic metals in our tests, it missed measured formation enthalpies by 0.08 eV per atom and volumes by 2% on average. Its competing phases and elements may have used any of our builds. Put on one zero, their energies agreed within 0.13 meV per atom in nine of ten, but about one magnetic run in fifty ended in another state."}, "notes": ["A learned potential took the relaxation's first steps, and DFT finished it. No distortion of lower symmetry was looked for, except any that an order of spins or orbitals brings, so the crystal may be unstable against one.", "The values with spin–orbit coupling rest on a further run, with no atom moved and the spins started along c. All the others leave it out.", "The hull is built from a list of measured and predicted phases of these elements, in the same method. Most of those were relaxed by a learned potential and then loosely by DFT, which in a few left the potential's cell as it was.", "In our tests the cohesive energies of 22 transition metals missed by 0.4 eV per atom on average, and a compound carries its elements' errors in proportion.", "The states at the Fermi level are averaged over about 0.1 eV.", "A label such as Fe1 counts that element's sites, in the structure's order.", "Our list of phases has no other structure of this formula, so none was compared.", "r²SCAN puts the magnetic metals Cr, Fe and Co too low in energy beside many of their compounds, so one that has been made can seem unstable, most of all where that element is among its competing phases. In our tests, the formation energies of CoSb, Co₂P, Zr₂Co, HfCo₂, FeGe, FeSi and Cr₃Si lay about 0.1 to 0.2 eV per atom above measured ones, but those of Pt's alloys with Cr or Fe (CrPt₃, FePt, FePt₃ and Fe₃Pt) lay about as far below.", "r²SCAN can give a metal moments that are too large, or that the real one lacks, and can choose the wrong order."], "caution": "Some of these results are doubtful; see the notes after them.", "values": {"formation_energy_eV_per_atom": -0.73, "energy_above_hull_meV_per_atom": 16, "cohesive_energy_eV_per_atom": 5.36, "band_gap_eV": 0.0, "states_at_fermi_level_per_eV_per_atom": 0.34, "unenhanced_sommerfeld_coefficient_mJ_per_K2_per_mol_of_atoms": 0.8, "density_g_per_cm3": 8.61, "volume_Å3_per_atom": 13.48, "magnetic_order": "ferrimagnetic", "kind_of_order_is_decided_in_this_method": false, "net_moment_μB_per_formula_unit": 0.21, "formation_energy_with_spin_orbit_eV_per_atom": -0.728, "band_gap_with_spin_orbit_eV": 0.0, "states_at_fermi_level_with_spin_orbit_per_eV_per_atom": 0.35, "dimensions_of_bonding": 3, "is_polar": false, "nearest_neighbours_Å": {"Ti–Fe": 2.58, "Ti–Rh": 2.58, "Fe–Al": 2.59, "Pt–Al": 2.6}, "neighbours": {"Ti": "4 Fe (2 at 2.58 and 2 at 2.62 Å), 2 Rh at 2.58 Å, 2 Pt at 2.62 Å and 6 Al (1 at 2.97, 4 at 2.99 and 1 at 3.06 Å)", "Fe1": "4 Ti at 2.58 Å, 4 Al at 2.59 Å, 4 Rh at 2.99 Å and 2 Pt at 3.01 Å", "Fe2": "4 Al at 2.60 Å, 4 Ti at 2.62 Å, 4 Pt at 2.99 Å and 2 Rh at 3.01 Å", "Rh": "4 Ti at 2.58 Å, 4 Al at 2.59 Å and 6 Fe (4 at 2.99 and 2 at 3.01 Å)", "Pt": "4 Al at 2.60 Å, 4 Ti at 2.62 Å and 6 Fe (4 at 2.99 and 2 at 3.01 Å)", "Al": "4 Fe (2 at 2.59 and 2 at 2.60 Å), 2 Rh at 2.59 Å, 2 Pt at 2.60 Å and 6 Ti (1 at 2.97, 4 at 2.99 and 1 at 3.06 Å)"}, "lowest_mixture_of_other_formulas": [{"formula": "TiFe2", "space_group": "Fd-3m", "share_of_atoms": 0.375, "formation_energy_eV_per_atom": -0.218, "structure_is_by_analogy": true}, {"formula": "TiPtAl", "space_group": "P-62c", "share_of_atoms": 0.375, "formation_energy_eV_per_atom": -0.994, "structure_is_by_analogy": true}, {"formula": "RhAl", "space_group": "Pm-3m", "share_of_atoms": 0.25, "formation_energy_eV_per_atom": -1.167, "structure_is_from": "the Materials Project"}], "energy_above_that_mixture_meV_per_atom": 16}, "structure": {"cell": {"a": 4.233, "c": 6.022}, "sites": [["Ti", "2g", 0, 0.5, 0.2445], ["Fe", "1a", 0, 0, 0], ["Fe", "1c", 0.5, 0.5, 0.5], ["Rh", "1b", 0.5, 0.5, 0], ["Pt", "1d", 0, 0, 0.5], ["Al", "2g", 0, 0.5, 0.752]], "relaxed_in": "r²SCAN", "before_relaxation": {"source": "a calculated one from the Open Quantum Materials Database", "space_group": "P-4m2", "cell": {"a": 4.247, "c": 6.001}, "sites": [["Ti", "2g", 0, 0.5, 0.245], ["Fe", "1a", 0, 0, 0], ["Fe", "1c", 0.5, 0.5, 0.5], ["Rh", "1b", 0.5, 0.5, 0], ["Pt", "1d", 0, 0, 0.5], ["Al", "2g", 0, 0.5, 0.7524]]}}, "notes_on_the_results": {"notes": ["Another order lies about as low in the rougher runs, and the net moment is small, so the kind of order isn't decided.", "The formation energy is relative to ω-Ti (lower in r²SCAN than its usual form), ferromagnetic bcc Fe, fcc Rh, fcc Pt and fcc Al.", "The TiFe₂ in the mixture lies 7 meV per atom below a measured form, which is in space group P6_3/mmc (COD 1539904)."]}, "run_times": {"relaxation_and_ground_state": ["The learned potential PET-OMat, first guess at the structure, which DFT may not use (8 atoms): 10 s on 4 vCPUs (AMD EPYC).", "r²SCAN single point, 10 runs (8 atoms): from 7 s (294 k-points, light settings) to 85 s (810 k-points, spin-polarised) on 4 vCPUs, summing to 5.5 min.", "r²SCAN single point, 17 runs (spin-polarised): from 11 s (16 atoms, 144 k-points, light settings) to 1.9 min (32 atoms, 196 k-points) on 16 vCPUs, summing to 9.5 min.", "r²SCAN relaxation, 12 runs (spin-polarised): from 12 s (8 atoms, 392 k-points, 5 steps) to 78 s (32 atoms, 100 k-points, 6 steps) on 16 vCPUs, summing to 7.0 min.", "r²SCAN single point, 2 runs (8 atoms, 256 k-points, spin-polarised, light settings): 31 to 33 s each on 4 vCPUs (AMD EPYC).", "r²SCAN single point with band energies (8 atoms, 810 k-points, bands at 207 k-points, spin-polarised): 23 s on 16 vCPUs (AMD EPYC).", "r²SCAN single point with density of states (8 atoms, 245 k-points, 1,960-point k-mesh for the density of states, spin-polarised): 16 s on 16 vCPUs (AMD EPYC).", "r²SCAN+SOC single point with density of states (8 atoms, 245 k-points, 1,960-point k-mesh for the density of states): 40 s on 16 vCPUs (AMD EPYC).", "Together these used 5.2 vCPU-hours."]}}